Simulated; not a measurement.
{"formula": "NaClF2", "space_group": "P6_3/mmc", "property": "refractive index and optical absorption", "method": {"name": "r²SCAN by independent particles, moved to HSE06's gap, without excitons, local fields, phonons or spin–orbit coupling", "program": "dft", "known_error": "In our tests on 54 crystals with direct gaps over 1.2 eV, it missed the refractive index measured below the gap by 3% on average, while Abbe numbers were about a quarter too high, and absorption near the edge was often only half the measured."}, "notes": ["The onsets rest on HSE06's gap, which is too narrow in such halides, and leave out excitons, which lower a real edge and so take back part of that error. In our tests on five, that gap lay from 1.5 eV under the measured edge of absorption to 0.3 above it.", "The remaining notes are on the crystal's structure and ground state.", "The gap of a halide in r²SCAN is typically 25 to 35% too narrow, by our tests."], "caution": "Some of these results are doubtful; see the notes after them.", "values": {"refractive_index_at_long_wavelengths": 1.56, "electronic_permittivity": 2.43, "refractive_index_at_589_nm": 1.58, "refractive_index_at_589_nm_by_polarisation": {"across c": 1.38, "along c": 1.91}, "birefringence_at_long_wavelengths": 0.491, "birefringence_at_589_nm": 0.528, "abbe_number": 38, "onset_of_direct_absorption_at_1_per_μm_eV": 5.47, "onset_above_band_gap_eV": 1.27, "onset_of_direct_absorption_at_10_per_μm_eV": 6.83, "direct_absorption_at_589_nm_per_μm": 0, "efficiency_of_an_ideal_solar_cell_0.5_μm_thick_by_direct_absorption_percent": 0.0}, "structure": {"cell": {"a": 3.684, "c": 11.413}, "sites": [["Na", "2a", 0, 0, 0], ["Cl", "2c", "1/3", "2/3", 0.25], ["F", "4f", "1/3", "2/3", 0.0849]], "relaxed_in": "r²SCAN", "starting_structure": "a calculated one from the Alexandria database"}, "ground_state": {"method": "r²SCAN", "program": "dft", "energy_above_hull_meV_per_atom": 9, "magnetic_order": "none"}, "notes_on_the_results": {"notes": ["Every transition is moved up by 1.40 eV, which makes the least direct gap 4.20 eV, as in HSE06. That is also its band gap.", "The transition across r²SCAN's least direct gap, at Γ, is forbidden or nearly so: its Kane energy 2|p|²/m is under 0.01 eV. The first transition at that point whose mean Kane energy is 1 eV or more lies 2.55 eV higher.", "Direct absorption that is under 1 per μm, but can still matter in a thick piece, begins at the least direct gap of 4.20 eV.", "Some polarisation reaches 1 per μm at 5.25 eV, but from 6.41 to 6.72 eV none does, and only at 7.22 eV do they all. By axis, it is first reached at 7.22 eV across c and 5.25 eV along c. In between, the strongest absorption falls back to 0.00 per μm, at 6.62 eV.", "Up to 11 eV, the mean ε₂, smoothed by 0.1 eV, has peaks of 0.30 at 6.2 eV and 10 at 7.7 eV.", "A weaker band lies below the main absorption, and the onset at 1 per μm may be either's."]}, "run_times": {"this_property": ["HSE06 single point (8 atoms, 72 k-points): 9 s on 16 vCPUs (Intel Xeon).", "r²SCAN single point with independent-particle optics (8 atoms, 192 k-points, 58 bands, k·p interpolation between the k-points): 46 s on 4 vCPUs (Intel Xeon).", "r²SCAN single point with independent-particle optics (8 atoms, 192 k-points, 1 k-point for the optics, 15 empty bands): 7 s on 4 vCPUs (Intel Xeon).", "Together these used 5.9 vCPU-minutes."]}}